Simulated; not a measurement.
{"formula": "Ca5Y7Al16Cr2Si2O48", "space_group": "P1", "property": "orbital make-up of the electronic states", "method": {"name": "r²SCAN+U (U = 1 eV on Cr), with Löwdin's projections of the states", "program": "our DFT code", "known_error": "In our tests on eleven compounds of Cr to Ni, VASP's U, which acts on other orbitals than our DFT code's, gave the d states 1 to 9 points more of the valence edge, in one made the lowest empty state another band's, and moved the d states' centre up by up to 0.4 eV and the anion's p down by up to 0.6 in the five where those were compared, while another choice of orbitals often changes a share by 10 to 60% of itself."}, "notes": ["Our DFT code projects the states on free atoms' orbitals, made orthogonal by Löwdin's method, and our own script averages over energy, so counts and shares are approximate.", "A shell's centre is the mean energy of the middle 80% of its filled states, over all its element's atoms, and its marks are the means around their 10% and 90% points. Its count includes its share of the bonds, so a formally empty shell has one too.", "What a shell has below the lowest energy that is counted, as in the 2s bands of N, O and F, is left out, so its count can be short.", "Energies are from the valence-band top, and states are counted down to −12 eV. A shell may have gaps between its marks, so its centre is a mean and needn't be a level. Weight in a distant band can pull a mark far out, and the centre too.", "The U lowers the filled states of the shell that it acts on and raises the empty ones, so these figures depend on its size.", "The shares of the highest filled and the lowest empty state are means over any states that are degenerate with them. Those within 0.3 eV can differ, since a flatter band nearby can outweigh that state.", "The rest of the states lies in shells that aren't named, such as most elements' outer s, or in no orbital, as between the atoms. Most metals' empty p shells aren't projected on, so their neighbours' counts and shares take in part of that weight.", "The empty d shell of Ca is projected on for the shares, and not for the counts.", "The d shells of Ca and Y are wide enough to take in part of the neighbours' states, so their weight in the filled states can be too high.", "The remaining notes are on the crystal's structure and ground state.", "r²SCAN+U can choose the wrong magnetic order, or give one to a crystal that really has none."], "caution": "The crystal's structure or ground state is in some doubt; see the notes after the results.", "structure": {"cell": {"a": 10.391, "b": 10.394, "c": 10.425, "alpha": 109.4, "beta": 109.49, "gamma": 109.46}, "sites": [["Ca", "1a", 0, 0, 0], ["Ca", "1a", 0.003, 0.3866, 0.1351], ["Ca", "1a", 0.1223, 0.7496, 0.1284], ["Ca", "1a", 0.129, 0.2592, 0.6297], ["Ca", "1a", 0.2449, 0.8786, 0.8772], ["Y", "1a", 0.2476, 0.7617, 0.5067], ["Y", "1a", 0.4983, 0.506, 0.0016], ["Y", "1a", 0.5001, 0.3777, 0.6276], ["Y", "1a", 0.6208, 0.0071, 0.8813], ["Y", "1a", 0.6323, 0.5144, 0.3804], ["Y", "1a", 0.7531, 0.8861, 0.3801], ["Y", "1a", 0.7518, 0.2598, 0.5036], ["Al", "1a", 0.0005, 0.8766, 0.6293], ["Al", "1a", 0.0018, 0.5079, 0.505], ["Al", "1a", 0.1264, 0.0075, 0.3843], ["Al", "1a", 0.1338, 0.5141, 0.8854], ["Al", "1a", 0.2567, 0.2582, 0.0068], ["Al", "1a", 0.3744, 0.6398, 0.7558], ["Al", "1a", 0.3749, 0.1338, 0.7552], ["Al", "1a", 0.378, 0.6323, 0.2542], ["Al", "1a", 0.5007, 0.0049, 0.5058], ["Al", "1a", 0.5041, 0.8826, 0.1275], ["Al", "1a", 0.6229, 0.7547, 0.6271], ["Al", "1a", 0.6294, 0.2602, 0.1298], ["Al", "1a", 0.7531, 0.3871, 0.8812], ["Al", "1a", 0.8757, 0.6307, 0.7532], ["Al", "1a", 0.8796, 0.1352, 0.2626], ["Al", "1a", 0.8819, 0.6315, 0.2528], ["Cr", "1a", 0.3673, 0.1208, 0.2474], ["Cr", "1a", 0.8831, 0.1379, 0.7622], ["Si", "1a", 0.2506, 0.3838, 0.3813], ["Si", "1a", 0.7506, 0.7582, 0.0025], ["O", "1a", 0.0555, 0.2127, 0.9461], ["O", "1a", 0.0673, 0.6445, 0.8686], ["O", "1a", 0.07, 0.2396, 0.2552], ["O", "1a", 0.0758, 0.8132, 0.3381], ["O", "1a", 0.181, 0.0196, 0.2401], ["O", "1a", 0.1863, 0.5478, 0.0764], ["O", "1a", 0.1947, 0.9353, 0.6696], ["O", "1a", 0.197, 0.6494, 0.6518], ["O", "1a", 0.2566, 0.1125, 0.054], ["O", "1a", 0.2676, 0.5274, 0.3442], ["O", "1a", 0.2827, 0.5189, 0.8357], ["O", "1a", 0.2835, 0.1553, 0.5747], ["O", "1a", 0.298, 0.2524, 0.8564], ["O", "1a", 0.3013, 0.4401, 0.5667], ["O", "1a", 0.3625, 0.8088, 0.3602], ["O", "1a", 0.3645, 0.9393, 0.1437], ["O", "1a", 0.3826, 0.3311, 0.3684], ["O", "1a", 0.4009, 0.4531, 0.1589], ["O", "1a", 0.4607, 0.0181, 0.6592], ["O", "1a", 0.4613, 0.8352, 0.9357], ["O", "1a", 0.4768, 0.7547, 0.6762], ["O", "1a", 0.4818, 0.1219, 0.935], ["O", "1a", 0.4959, 0.1519, 0.456], ["O", "1a", 0.4998, 0.7325, 0.174], ["O", "1a", 0.5571, 0.338, 0.8361], ["O", "1a", 0.5662, 0.6258, 0.8598], ["O", "1a", 0.5723, 0.2537, 0.2743], ["O", "1a", 0.5798, 0.7164, 0.4352], ["O", "1a", 0.6693, 0.6067, 0.6313], ["O", "1a", 0.6798, 0.4566, 0.175], ["O", "1a", 0.6962, 0.0364, 0.2775], ["O", "1a", 0.6997, 0.054, 0.5571], ["O", "1a", 0.755, 0.4279, 0.7296], ["O", "1a", 0.7592, 0.7167, 0.144], ["O", "1a", 0.7732, 0.9559, 0.7702], ["O", "1a", 0.776, 0.2062, 0.1379], ["O", "1a", 0.7905, 0.941, 0.0563], ["O", "1a", 0.7922, 0.2274, 0.8651], ["O", "1a", 0.8528, 0.5127, 0.5507], ["O", "1a", 0.8555, 0.7343, 0.4293], ["O", "1a", 0.8755, 0.74, 0.9475], ["O", "1a", 0.8922, 0.5307, 0.074], ["O", "1a", 0.9511, 0.0298, 0.6424], ["O", "1a", 0.9544, 0.3126, 0.4552], ["O", "1a", 0.9705, 0.0458, 0.3718], ["O", "1a", 0.9738, 0.3121, 0.7432], ["O", "1a", 0.9813, 0.8234, 0.7663], ["O", "1a", 0.9954, 0.5552, 0.3571]], "relaxed_in": "r²SCAN+U (U = 1 eV on Cr)", "starting_structure": "a calculated one from the Materials Project"}, "values": {"filled_shells": {"Y 4d": {"electrons_per_atom": 1.1, "centre_eV": -3.01, "lower_mark_eV": -5.3, "upper_mark_eV": -1.2}, "Al 3p": {"electrons_per_atom": 0.7, "centre_eV": -3.68, "lower_mark_eV": -5.3, "upper_mark_eV": -1.9}, "Cr 3d": {"electrons_per_atom": 3.9, "centre_eV": -3.57, "lower_mark_eV": -5.6, "upper_mark_eV": -0.4}, "Si 3p": {"electrons_per_atom": 0.9, "centre_eV": -4.67, "lower_mark_eV": -5.9, "upper_mark_eV": -2.7}, "O 2p": {"electrons_per_atom": 5.1, "centre_eV": -2.54, "lower_mark_eV": -5.0, "upper_mark_eV": -0.9}}, "shares_within_0.3_eV_of_the_valence_band_top_percent": {"O 2p": 52, "Cr 3d": 42, "Ca 3d": 1, "Al 3p": 1, "Y 4d": 1, "the rest": 4}, "shares_within_0.3_eV_of_the_conduction_band_bottom_percent": {"Cr 3d": 54, "O 2p": 40, "Al 3p": 1, "Y 4d": 1, "Ca 3d": 1, "the rest": 4}, "shares_of_the_highest_filled_state_percent": {"O 2p": 52, "Cr 3d": 42, "Ca 3d": 1, "Al 3p": 1, "Y 4d": 1, "the rest": 3}, "shares_of_the_lowest_empty_state_percent": {"Cr 3d": 53, "O 2p": 41, "Al 3p": 1, "Ca 3d": 1, "Y 4d": 1, "the rest": 4}, "other_spins_edge_below_the_valence_band_top_eV": 0.4, "other_spins_edge_above_the_conduction_band_bottom_eV": 1.32, "top_and_bottom_have_opposite_spins": false}, "ground_state": {"method": "r²SCAN+U", "program": "our DFT code", "energy_above_hull_meV_per_atom": 32, "magnetic_order": "ferromagnetic", "kind_of_order_is_decided_in_this_method": false}, "notes_on_the_results": {"notes": ["The remaining notes are on the crystal's structure and ground state.", "The magnetic order is undecided, since the lowest states are too close to rank with confidence.", "The electrons with a U may settle in several states, and this is the lowest that a search found in this cell.", "In our tests on oxides of tetravalent or pentavalent Cr, so narrow a gap in r²SCAN with a U was typically a quarter of HSE06's. So it may be several times too narrow, though the only one that we could set against measurement was too wide."]}, "run_times": {"this_property": ["Our DFT code, r²SCAN+U single point with density of states, 2 runs (80 atoms, 4×4×4 k-mesh, 7×7×7 k-mesh for the density of states, spin-polarised): 58 to 60 min each on 32 vCPUs (Intel Xeon).", "Of these, the runs added for the analysis of the shells (methods run: r²SCAN+U) used 32 vCPU-hours.", "Of these, the runs added for the analysis of the band edges (methods run: r²SCAN+U) used 31 vCPU-hours.", "A calculation may also rest on runs that weren't added for it."]}}